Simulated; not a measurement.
{"formula": "Cs2Sr3Br8", "space_group": "C2/m", "property": "relaxed structure and formation energy", "method": {"name": "r²SCAN+rVV10", "program": "dft"}, "notes": ["A learned potential took the relaxation's first steps, and DFT finished it. No distortion of lower symmetry was looked for, except any that an order of spins or orbitals brings, so the crystal may be unstable against one.", "The hull is built from a list of measured and predicted phases of these elements, in the same method. Most of those were relaxed by a learned potential and then loosely by DFT, which in a few left the potential's cell as it was.", "A label such as Sr1 counts that element's sites, in the structure's order.", "The formation energy is relative to bcc Cs, fcc Sr (ferromagnetic in r²SCAN+rVV10, unlike the real metal; the moments lower that metal by about 8 meV per Sr atom) and solid Br₂.", "Our list of phases has no other structure of this formula, so none was compared.", "The gap of a halide in r²SCAN+rVV10 is typically 25 to 35% too narrow, by our tests."], "values": {"formation_energy_eV_per_atom": -2.269, "energy_above_hull_meV_per_atom": 70, "cohesive_energy_eV_per_atom": 3.75, "band_gap_eV": 5.03, "gap_is_direct": false, "least_direct_gap_eV": 5.15, "density_g_per_cm3": 3.37, "volume_Å3_per_atom": 44.26, "magnetic_order": "none", "dimensions_of_bonding": 3, "is_polar": false, "nearest_neighbours_Å": {"Sr–Br": 3.01, "Cs–Br": 3.53}, "neighbours": {"Cs": "6 Br (2 at 3.53, 1 at 3.55 and 3 at 3.65 Å) [CsBr₆ trigonal prism]", "Sr1": "6 Br (4 at 3.01 and 2 at 3.07 Å) [SrBr₆ octahedron, angles 84 to 96°]", "Sr2": "6 Br (2 at 3.01, 2 at 3.03 and 2 at 3.13 Å) [SrBr₆ octahedron, angles 82 to 100°]", "Br1": "3 Sr (1 at 3.07 and 2 at 3.13 Å) and 1 Cs at 3.65 Å", "Br2": "2 Sr at 3.01 Å (94° apart) and 1 Cs at 3.55 Å", "Br3": "2 Sr at 3.01 and 3.03 Å (98° apart) and 2 Cs at 3.53 and 3.65 Å"}, "lowest_mixture_of_other_formulas": [{"formula": "CsSr2Br5", "space_group": "P2_1/c", "share_of_atoms": 0.923, "formation_energy_eV_per_atom": -2.363, "structure_is_by_analogy": true}, {"formula": "CsBr", "space_group": "Pm-3m", "share_of_atoms": 0.077, "formation_energy_eV_per_atom": -2.06, "structure_is_from": "the Materials Project"}], "energy_above_that_mixture_meV_per_atom": 70}, "structure": {"cell": {"a": 17.058, "b": 9.123, "c": 7.814, "beta": 108.85}, "sites": [["Cs", "4i", 0.2694, 0, 0.8333], ["Sr", "2a", 0, 0, 0], ["Sr", "4h", 0, 0.2588, 0.5], ["Br", "4i", 0.0994, 0, 0.4056], ["Br", "4i", 0.3847, 0, 0.5284], ["Br", "8j", 0.1041, 0.2265, 0.8937]], "relaxed_in": "r²SCAN+rVV10", "before_relaxation": {"source": "a calculated one from the Alexandria database", "space_group": "C2/m", "cell": {"a": 17.476, "b": 9.292, "c": 7.961, "beta": 109.03}, "sites": [["Cs", "4i", 0.2715, 0, 0.8349], ["Sr", "2a", 0, 0, 0], ["Sr", "4h", 0, 0.2579, 0.5], ["Br", "4i", 0.0972, 0, 0.4041], ["Br", "4i", 0.3895, 0, 0.5369], ["Br", "8j", 0.1037, 0.223, 0.8909]]}}, "notes_on_the_results": {"notes": ["Through its 6 Br, each Sr shares edges with 4 Sr. That count leaves out Cs.", "The relaxed crystal is itself among the listed phases, one from Alexandria.", "No moments survive from a start with parallel spins.", "The band gap is indirect, from the zone-boundary point k = (0.5, 0.5, −0.5) to Γ. The least direct gap lies at Γ. Here k is in the reciprocal axes of the conventional cell."], "on_the_method": {"known_error": "On compounds with a large volume per atom in our tests, it missed measured formation enthalpies by 0.06 eV per atom and volumes by 1.7% on average. Its competing phases and elements may have used any of our builds. Put on one zero, their energies agreed within 0.13 meV per atom in nine of ten, but about one magnetic run in fifty ended in another state."}}, "run_times": {"relaxation_and_ground_state": ["The learned potential PET-MAD, first guess at the structure, which DFT may not use (13 atoms): 13 s on 4 vCPUs (Intel Xeon).", "r²SCAN+rVV10 single point (13 atoms, 24 k-points, spin-polarised): 5 s on 16 vCPUs (AMD EPYC).", "r²SCAN+rVV10 relaxation, 2 runs (13 atoms): 7 s (24 k-points, 6 steps) and 7 s (72 k-points, 2 steps) on 16 vCPUs (AMD EPYC).", "r²SCAN+rVV10 single point with band energies, 3 runs (13 atoms, 24 k-points): from 4 s (bands at 15 k-points) to 13 s (bands at 20 k-points) on 16 vCPUs, summing to 26 s.", "Together these used 13 vCPU-minutes."]}}